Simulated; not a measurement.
{"reaction": "Si(NEt2)4 + H2S → Si(NEt2)3(SH) + HNEt2", "what": "Exchange of NEt2 in tetrakis(diethylamino)silane with H2S, in the gas", "ligands": {"NEt2": "diethylamido", "SH": "sulfanyl"}, "about": "Each species is calculated as one uncharged molecule in vacuum, in its lowest form found, whatever its form in a real solid, liquid or vapour. Molecules are chosen to fill series, and some have never been made.", "series": ["Exchange of NEt2 in M(NEt2)4 with H2S, in the gas", "Exchange of X in SiX4 with H2S, in the gas", "Exchange of NEt2 in Si(NEt2)4 with a co-reactant, in the gas"], "method": {"program": "The DFT code, in Gaussian basis sets, with all electrons and scalar relativity (X2C).", "structures": "Shapes, conformers and spins were searched with the learned potential OrbMol-v2. The lowest few of each spin were then relaxed in PBE0-D3(BJ), which also gave the harmonic vibrations. That used x2c-TZVPPall on C and H, and the energies' basis on other atoms.", "energies": "Single points on those structures, each with a search for lower electronic states, in x2c-TZVPPall (quadruple zeta from K on) with added diffuse functions, and with no counterpoise correction. Open shells are unrestricted, and so is a singlet where that lowers it. Each species has the spin that is lowest in ωB97M-V, which is the main method. ωB97M(2) is a double hybrid.", "thermal_terms": "An ideal gas at 1 bar, of rigid rotors with PBE0-D3(BJ)'s unscaled harmonic vibrations. The entropy of modes under about 100 cm⁻¹ is damped by Grimme's formula. Only one conformer counts, so entropies and free energies of floppy molecules are rough. All the methods share these terms, and the spin–orbit shift.", "charges_and_bond_orders": "Intrinsic charges and spin populations come from the DFT code's own form of intrinsic atomic orbitals, and bond orders are Wiberg–Mayer indices in similar orbitals.", "spin_orbit_coupling": "Only degenerate radicals' first-order lowering is counted, from their PBE0 orbitals, or for a free atom from the DFT code's built-in PBE atom."}, "check_against_measurements": "This reaction counts as unchecked, as the check had too few cases like it. On 30 measured exchange enthalpies (nearly all the mean, per ligand, of replacing all of a centre's halides, methyls or hydrides with HF or water), ωB97M-V is off by a mean of 5 kJ/mol (11%), and passes the marks that were set beforehand.", "check_of_the_search": "Of 139 random reactions that were searched again, with 2.5 times the effort and other random starts, 0 of 263 species and 2 of 32 saddles came out over 4 kJ/mol lower. The largest fall in a barrier was 41 kJ/mol (13%). The reaction enthalpies moved by a mean of 0.1 kJ/mol (0.04%). That leaves out 1 whose repeat hadn't ended.", "products_less_reactants": {"enthalpy_at_298_K_kJ_per_mol": {"ωB97M-V": 2.1, "PBE0-D3(BJ)": -15.1, "r²SCAN-D4": -8.8, "ωB97M(2)": -2.5}, "agreement": "The 4 values leave its sign open, as at least one is within 4 kJ/mol of zero. They span 17 kJ/mol.", "its_parts_kJ_per_mol": {"ωB97M-V electronic energy": -6.1, "spin–orbit shift": 0.0, "PBE0-D3(BJ) zero-point energy": 8.8, "heating to 298 K": -0.5}, "PBE0-D3(BJ)_entropy_at_298_K_J_per_mol_K": 69, "ωB97M-V_Gibbs_energy_at_1_bar_kJ_per_mol": {"298 K": -19, "500 K": -31, "700 K": -43}, "D3(BJ)_dispersion's_part_of_PBE0's_value_kJ_per_mol": 25.6}, "barrier": {"path": "One step, in the reactant's spin, in which one molecule of the co-reactant binds to the centre, and passes a hydrogen to the leaving ligand's donor atom. No other mechanism was searched, and one may be faster. Any complex of the two reactants isn't calculated here. Where a Lewis acid meets a base such as NH3 or H2O, the barrier from their complex can be higher by 100 kJ/mol or more.", "search": "It's the lowest found in 48 tries with the learned potential OrbMol-v2, refined in PBE0-D3(BJ). Only the potential's own saddle, which lies close by, was followed downhill to both sides. ", "check_against_measurements": "This kind of step is unchecked, as the check had no such case. A check on 9 measured activation energies (of β-hydride elimination from alkyls of B, Al and Ga, and of the decay of SiH4, Si2H6 and GeH4) missed its marks, as only 5 gave a saddle in PBE0. With ωB97M-V added for such saddles, 9 of the same cases give one, and ωB97M-V is off by a mean of 10 kJ/mol (6.3%), and most on Si2H6, whose saddle lies under its products. Its changes between like molecules are 83% off, and too few are clear for a verdict.", "from_the_separate_reactants_to_the_saddle_without_tunnelling": {"enthalpy_at_298_K_kJ_per_mol": {"ωB97M-V": 175.6, "PBE0-D3(BJ)": 164.6, "r²SCAN-D4": 171.7, "ωB97M(2)": 177.7}, "agreement": "The 4 values agree on its sign. They span 13 kJ/mol, or 7% of ωB97M-V's.", "its_parts_kJ_per_mol": {"ωB97M-V electronic energy": 159.3, "spin–orbit shift": 0.0, "PBE0-D3(BJ) zero-point energy": 23.0, "heating to 298 K": -6.7}, "PBE0-D3(BJ)_entropy_at_298_K_J_per_mol_K": -179, "ωB97M-V_Gibbs_energy_at_1_bar_kJ_per_mol": {"298 K": 229, "500 K": 264, "700 K": 298}, "D3(BJ)_dispersion's_part_of_PBE0's_value_kJ_per_mol": -28.9}, "saddle_in_PBE0-D3(BJ)": {"imaginary_wavenumber_cm⁻¹": 106, "breaking": [{"bond": "S–H", "length_Å": 2.203, "order": 0.07}, {"bond": "Si–N", "length_Å": 2.043, "order": 0.49}], "forming": [{"bond": "N–H", "length_Å": 1.027, "order": 0.79}, {"bond": "Si–S", "length_Å": 2.66, "order": 0.41}], "moving_hydrogen's_intrinsic_charge_e": 0.31, "centre's_intrinsic_charge_e": 1.35, "atoms_Å": "Si 0.000 0.000 0.000; C -1.878 -2.835 1.190; C -2.558 -1.698 0.463; N -1.738 -0.939 -0.521; C -1.796 -1.503 -1.894; C -1.572 -2.993 -2.009; H -1.452 -3.581 0.524; H -2.620 -3.330 1.820; H -1.090 -2.470 1.845; H -3.439 -2.061 -0.074; H -2.911 -0.969 1.191; H -1.069 -0.953 -2.487; H -2.786 -1.261 -2.292; H -0.638 -3.302 -1.545; H -2.387 -3.563 -1.564; H -1.527 -3.259 -3.066; C 1.621 1.815 -3.191; C 1.470 1.629 -1.688; N 0.146 1.216 -1.238; C -0.916 2.066 -1.749; C -0.757 3.548 -1.452; H 1.328 0.926 -3.753; H 2.667 2.027 -3.423; H 1.028 2.651 -3.563; H 1.761 2.571 -1.207; H 2.190 0.888 -1.346; H -1.001 1.929 -2.836; H -1.861 1.749 -1.310; H -1.629 4.093 -1.818; H 0.125 3.977 -1.929; H -0.679 3.724 -0.378; C 2.856 -2.405 0.794; C 1.456 -2.382 0.190; N 1.096 -1.247 -0.643; C 1.412 -1.454 -2.040; C 2.894 -1.526 -2.393; H 3.635 -2.248 0.050; H 2.963 -1.640 1.559; H 3.033 -3.375 1.267; H 1.320 -3.301 -0.402; H 0.755 -2.465 1.021; H 0.961 -0.645 -2.609; H 0.955 -2.384 -2.412; H 3.452 -0.686 -1.975; H 3.014 -1.506 -3.479; H 3.353 -2.447 -2.033; C 2.113 2.263 1.713; C 2.087 0.743 1.594; N 0.756 0.168 1.559; C 0.230 -0.279 2.827; C 0.234 0.740 3.954; H 3.140 2.634 1.654; H 1.539 2.718 0.906; H 1.680 2.601 2.653; H 2.632 0.447 0.693; H 2.645 0.306 2.432; H -0.805 -0.582 2.673; H 0.787 -1.172 3.162; H 1.244 1.063 4.212; H -0.361 1.611 3.677; H -0.205 0.294 4.849; S -2.003 1.291 1.182; H -2.229 -0.038 -0.560; H -1.302 2.430 1.183"}}, "rates": {"method": "Transition-state theory for this one path, with no tunnelling or recrossing, for a free precursor molecule in 100 Pa of the co-reactant. It's capped where the step or its reverse would outrun the collisions of hard spheres 5 Å across. Where the two bind by over about 90 kJ/mol, most of the precursor can be held as their complex, and reacts more slowly than this. It's the forward rate alone, in the high-pressure limit, so a small molecule at a reactor's pressure can be far slower, and a surface far faster. The rates aren't checked against measurements, and an error of 10 kJ/mol changes one 8-fold at 300 °C. The methods share their entropies, whose error can be tenfold too, and isn't in the spread.", "200 °C": {"log10_of_the_rate_per_s": {"ωB97M-V": -18.6, "PBE0-D3(BJ)": -17.4, "r²SCAN-D4": -18.2, "ωB97M(2)": -18.9}, "spread_across_methods_in_powers_of_ten": 1.4, "in_ωB97M-V": {"set_by": "the saddle", "ΔH_kJ_per_mol": 175, "log10_of_the_prefactor_of_exp(−ΔH/RT)_per_s": 0.7}}, "300 °C": {"log10_of_the_rate_per_s": {"ωB97M-V": -15.1, "PBE0-D3(BJ)": -14.1, "r²SCAN-D4": -14.8, "ωB97M(2)": -15.3}, "spread_across_methods_in_powers_of_ten": 1.2, "in_ωB97M-V": {"set_by": "the saddle", "ΔH_kJ_per_mol": 176, "log10_of_the_prefactor_of_exp(−ΔH/RT)_per_s": 0.9}}, "400 °C": {"log10_of_the_rate_per_s": {"ωB97M-V": -12.6, "PBE0-D3(BJ)": -11.8, "r²SCAN-D4": -12.3, "ωB97M(2)": -12.8}, "spread_across_methods_in_powers_of_ten": 1.0, "in_ωB97M-V": {"set_by": "the saddle", "ΔH_kJ_per_mol": 176, "log10_of_the_prefactor_of_exp(−ΔH/RT)_per_s": 1.0}}}, "species": [{"species": "Si(NEt2)4", "name": "tetrakis(diethylamino)silane", "formula": "C16H40N4Si", "spin": "singlet", "starts_relaxed": {"by the learned potential": 56, "by DFT, until clearly higher": 2}, "in_PBE0-D3(BJ)": {"bonds_to_the_centre": [{"ligand": "NEt2", "count": 4, "distances_Å": {"Si–N": 1.724}, "bond_order": 0.81, "relaxed_force_constant_N_per_m": 409, "ligand's_intrinsic_charge_e": -0.37}], "angles_degrees": {"N–Si–N": [106, 111]}, "centre's_charge_e": {"intrinsic": 1.47, "Bader": 3.15}, "dipole_moment_D": 0.0, "highest_filled_level_eV": -5.8, "orbital_gap_eV": 5.64, "zero_point_energy_kJ_per_mol": 1474.0, "entropy_at_298_K_J_per_mol_K": 733, "strongest_harmonic_infrared_bands_[cm⁻¹,km/mol]": [[1063, 312], [1228, 273], [1242, 253], [2956, 282], [3123, 362]], "atoms_Å": "Si 0.000 0.000 0.000; C -3.391 -1.317 1.620; C -2.651 -0.248 0.832; N -1.559 -0.737 0.018; C -1.939 -1.630 -1.063; C -1.676 -3.101 -0.782; H -3.870 -2.043 0.960; H -4.174 -0.861 2.230; H -2.713 -1.860 2.282; H -3.382 0.287 0.204; H -2.246 0.491 1.526; H -1.414 -1.351 -1.982; H -3.004 -1.480 -1.281; H -0.611 -3.270 -0.620; H -2.207 -3.437 0.109; H -1.995 -3.720 -1.625; C 1.227 2.470 -2.873; C 1.219 2.081 -1.403; N 0.003 1.439 -0.950; C -1.192 2.264 -0.999; C -2.112 1.965 -2.172; H 1.063 1.601 -3.512; H 2.189 2.914 -3.139; H 0.453 3.205 -3.098; H 1.417 2.984 -0.804; H 2.048 1.398 -1.210; H -1.763 2.154 -0.071; H -0.888 3.318 -1.029; H -2.983 2.625 -2.162; H -2.465 0.934 -2.121; H -1.596 2.093 -3.125; C 3.158 -1.608 0.694; C 1.830 -2.047 0.098; N 1.176 -1.036 -0.717; C 1.294 -1.223 -2.148; C 2.710 -1.126 -2.691; H 3.866 -1.318 -0.083; H 3.012 -0.748 1.349; H 3.605 -2.413 1.283; H 1.979 -2.946 -0.513; H 1.168 -2.357 0.913; H 0.672 -0.469 -2.635; H 0.878 -2.201 -2.438; H 3.159 -0.160 -2.454; H 2.706 -1.244 -3.778; H 3.353 -1.906 -2.280; C 0.630 2.744 2.261; C 1.301 1.412 1.965; N 0.379 0.335 1.648; C 0.139 -0.610 2.719; C -0.547 -0.026 3.944; H 1.373 3.508 2.504; H 0.065 3.083 1.392; H -0.063 2.662 3.099; H 2.009 1.554 1.141; H 1.913 1.108 2.823; H -0.475 -1.419 2.318; H 1.087 -1.071 3.039; H 0.065 0.744 4.418; H -1.509 0.419 3.684; H -0.721 -0.809 4.686"}}, {"species": "H2S", "name": "hydrogen sulfide", "formula": "H2S", "smiles": "S", "spin": "singlet"}, {"species": "Si(NEt2)3(SH)", "name": "tris(diethylamino)(sulfanyl)silane", "formula": "C12H31N3SSi", "spin": "singlet", "starts_relaxed": {"by the learned potential": 64, "by DFT, until clearly higher": 2}, "in_PBE0-D3(BJ)": {"bonds_to_the_centre": [{"ligand": "NEt2", "count": 3, "distances_Å": {"Si–N": 1.71}, "bond_order": 0.84, "relaxed_force_constant_N_per_m": 437, "ligand's_intrinsic_charge_e": -0.34}, {"ligand": "SH", "count": 1, "distances_Å": {"Si–S": 2.173}, "bond_order": 0.83, "relaxed_force_constant_N_per_m": 196, "ligand's_intrinsic_charge_e": -0.3}], "angles_degrees": {"N–Si–N": [110, 112, 113], "N–Si–S": [103, 109, 111]}, "centre's_charge_e": {"intrinsic": 1.32, "Bader": 3.06}, "dipole_moment_D": 2.04, "highest_filled_level_eV": -6.16, "orbital_gap_eV": 5.89, "zero_point_energy_kJ_per_mol": 1130.2, "entropy_at_298_K_J_per_mol_K": 675, "strongest_harmonic_infrared_bands_[cm⁻¹,km/mol]": [[1057, 264], [1223, 254], [1240, 146], [3048, 162], [3123, 259]], "atoms_Å": "Si 0.000 0.000 0.000; C -1.478 0.309 3.441; C -1.304 -0.696 2.314; N -0.040 -0.580 1.608; C 1.138 -1.022 2.325; C 1.249 -2.533 2.468; H -0.705 0.199 4.204; H -1.432 1.329 3.056; H -2.445 0.171 3.929; H -1.424 -1.713 2.708; H -2.112 -0.559 1.590; H 1.163 -0.561 3.320; H 2.015 -0.649 1.796; H 2.153 -2.801 3.019; H 0.398 -2.954 3.007; H 1.293 -3.012 1.487; C 2.461 2.647 -0.975; C 2.300 1.503 0.011; N 1.586 0.359 -0.528; C 2.330 -0.468 -1.458; C 3.361 -1.374 -0.802; H 1.482 3.026 -1.270; H 2.995 2.334 -1.874; H 3.025 3.466 -0.524; H 3.285 1.187 0.378; H 1.757 1.866 0.887; H 2.826 0.170 -2.198; H 1.619 -1.082 -2.011; H 2.880 -2.085 -0.128; H 4.091 -0.805 -0.223; H 3.910 -1.940 -1.559; C -0.164 -3.509 -1.355; C -1.080 -2.463 -0.737; N -0.735 -1.101 -1.085; C -1.063 -0.681 -2.433; C -2.551 -0.477 -2.676; H -0.165 -3.458 -2.445; H -0.484 -4.515 -1.072; H 0.864 -3.371 -1.015; H -1.042 -2.556 0.349; H -2.118 -2.672 -1.025; H -0.668 -1.402 -3.161; H -0.530 0.253 -2.640; H -2.730 -0.134 -3.697; H -2.953 0.263 -1.982; H -3.109 -1.405 -2.539; S -1.129 1.853 0.110; H -1.226 2.032 -1.216"}}, {"species": "HNEt2", "name": "diethylamine", "formula": "C4H11N", "smiles": "CCNCC", "spin": "singlet"}], "run_times": ["search over shapes, conformers and spins, with the learned potential OrbMol-v2, 4 runs (3 to 61 atoms): 17 to 614 s each on 4 vCPUs (AMD EPYC).", "PBE0-D3(BJ) relaxations and vibrations, in the DFT code (61 atoms): 655 s on 32 vCPUs (AMD EPYC).", "single points in four functionals, with PBE0's charges and bond orders, in the DFT code, 2 runs (61 to 64 atoms): 327 to 1,837 s each on 32 vCPUs (AMD EPYC, Intel Xeon).", "PBE0-D3(BJ) relaxations and vibrations, in the DFT code, 2 runs (3 to 16 atoms): 8 to 40 s each on 4 vCPUs (AMD EPYC).", "single points in four functionals, with PBE0's charges and bond orders, in the DFT code, 2 runs (3 to 16 atoms): 10 to 66 s each on 4 vCPUs (AMD EPYC).", "PBE0-D3(BJ) relaxations and vibrations, in the DFT code (48 atoms): 761 s on 16 vCPUs (AMD EPYC).", "single points in four functionals, with PBE0's charges and bond orders, in the DFT code (48 atoms): 349 s on 16 vCPUs (AMD EPYC).", "search for the saddle point, with the learned potential OrbMol-v2 (64 atoms): 6,531 s on 4 vCPUs (AMD EPYC).", "PBE0-D3(BJ) saddle search and vibrations, in the DFT code (64 atoms): 841 s on 32 vCPUs (AMD EPYC)."]}